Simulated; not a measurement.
{"formula": "Li6Mn5SbO12", "space_group": "C2", "property": "electric field gradients and quadrupole couplings", "method": {"name": "r²SCAN+U (U = 1.7 eV on Mn)", "program": "dft", "known_error": "In our tests on 74 crystals, none a known magnet or with a U, 83 quadrupole couplings lay typically 10% from the measured ones, but small ones can be far off, and in four salts with nearly degenerate d orbitals Fe's Mössbauer splittings were mostly 1.6 to 3 times too large."}, "notes": ["The gradients are for atoms at rest. Vzz is the tensor's principal value of largest size. A coupling is the size of eQVzz/h, for the isotope's tabulated quadrupole moment Q (Stone, IAEA, INDC(NDS)-0833, 2021). A site's number counts its element's sites in the structure's order.", "Spin–orbit coupling is left out, which can move the gradients at and beside Sb. In our tests it moved some heavy elements' by next to nothing, and Bi's in Bi₂Se₃ by over half.", "The gradients are those of the magnetic state, whose order, uneven filling of the orbitals or slight distortion can give a site a gradient or an asymmetry that the structure's symmetry forbids. Where it makes a site's atoms differ, the largest is given. An NQR line leaves out the hyperfine field of that order, which would split it.", "The remaining notes are on the crystal's structure and ground state.", "In our tests on oxides, the gap in r²SCAN with a U missed measured ones by 0.5 eV on average, and was about as often too wide as too narrow.", "r²SCAN+U can choose the wrong magnetic order, or give one to a crystal that really has none."], "caution": "Some of these results are doubtful; see the notes after them.", "values": {"sites": {"Li1": {"Vzz_1e21_V_per_m2": -0.159, "asymmetry": 0.15, "isotope": "7Li", "quadrupole_coupling_size_MHz": 0.154, "highest_NQR_line_MHz": 0.077}, "Li2": {"Vzz_1e21_V_per_m2": -0.193, "asymmetry": 0.85, "isotope": "7Li", "quadrupole_coupling_size_MHz": 0.186, "highest_NQR_line_MHz": 0.104}, "Li3": {"Vzz_1e21_V_per_m2": 0.166, "asymmetry": 0.84, "isotope": "7Li", "quadrupole_coupling_size_MHz": 0.161, "highest_NQR_line_MHz": 0.089}, "Mn1": {"Vzz_1e21_V_per_m2": 1.17, "asymmetry": 0.3, "isotope": "55Mn", "quadrupole_coupling_size_MHz": 9.33, "highest_NQR_line_MHz": 2.75}, "Mn2": {"Vzz_1e21_V_per_m2": 1.43, "asymmetry": 0.68, "isotope": "55Mn", "quadrupole_coupling_size_MHz": 11.4, "highest_NQR_line_MHz": 3.19}, "Mn3": {"Vzz_1e21_V_per_m2": 6.61, "asymmetry": 0.55, "isotope": "55Mn", "quadrupole_coupling_size_MHz": 52.8, "highest_NQR_line_MHz": 15.0}, "Mn4": {"Vzz_1e21_V_per_m2": -4.54, "asymmetry": 0.4, "isotope": "55Mn", "quadrupole_coupling_size_MHz": 36.2, "highest_NQR_line_MHz": 10.5}, "Mn5": {"Vzz_1e21_V_per_m2": 4.52, "asymmetry": 0.37, "isotope": "55Mn", "quadrupole_coupling_size_MHz": 36.0, "highest_NQR_line_MHz": 10.5}, "Sb": {"Vzz_1e21_V_per_m2": 9.61, "asymmetry": 0.18, "Vzz_axis": "at 83° to its shortest bond (to O)", "isotope": "121Sb", "quadrupole_coupling_size_MHz": 126, "highest_NQR_line_MHz": 37.6}, "O1": {"Vzz_1e21_V_per_m2": 2.88, "asymmetry": 0.97, "isotope": "17O", "quadrupole_coupling_size_MHz": 1.79, "highest_NQR_line_MHz": 0.475}, "O2": {"Vzz_1e21_V_per_m2": 4.23, "asymmetry": 0.25, "isotope": "17O", "quadrupole_coupling_size_MHz": 2.62, "highest_NQR_line_MHz": 0.776}, "O3": {"Vzz_1e21_V_per_m2": 4.16, "asymmetry": 0.25, "isotope": "17O", "quadrupole_coupling_size_MHz": 2.57, "highest_NQR_line_MHz": 0.763}, "O4": {"Vzz_1e21_V_per_m2": 5.51, "asymmetry": 0.86, "isotope": "17O", "quadrupole_coupling_size_MHz": 3.41, "highest_NQR_line_MHz": 0.923}, "O5": {"Vzz_1e21_V_per_m2": 7.06, "asymmetry": 0.24, "isotope": "17O", "quadrupole_coupling_size_MHz": 4.37, "highest_NQR_line_MHz": 1.3}, "O6": {"Vzz_1e21_V_per_m2": 5.88, "asymmetry": 0.67, "isotope": "17O", "quadrupole_coupling_size_MHz": 3.64, "highest_NQR_line_MHz": 1.02}}}, "structure": {"cell": {"a": 5.479, "b": 8.926, "c": 10.383, "beta": 99.26}, "sites": [["Li", "4c", 0.2401, 0, 0.7839], ["Li", "4c", 0.2539, 0.1648, 0.212], ["Li", "4c", 0.2448, 0.3265, 0.7844], ["Mn", "2a", 0, 0.3304, 0], ["Mn", "2a", 0, 0.6646, 0], ["Mn", "2a", 0, 0.9966, 0], ["Mn", "2b", 0, 0.1603, 0.5], ["Mn", "2b", 0, 0.8276, 0.5], ["Sb", "2b", 0, 0.4964, 0.5], ["O", "4c", 0.0914, 0.497, 0.8918], ["O", "4c", 0.0975, 0.8174, 0.8831], ["O", "4c", 0.0997, 0.1774, 0.8846], ["O", "4c", 0.1688, 0.3253, 0.6011], ["O", "4c", 0.1867, 0.647, 0.6103], ["O", "4c", 0.2107, 0.006, 0.6]], "relaxed_in": "r²SCAN+U (U = 1.7 eV on Mn)", "starting_structure": "a calculated one from the Materials Project"}, "ground_state": {"method": "r²SCAN+U", "program": "dft", "energy_above_hull_meV_per_atom": 57, "magnetic_order": "antiferromagnetic"}, "notes_on_the_results": {"notes": ["By Löwdin's projections, Sb's p orbital along the axis of Vzz holds 0.61 electrons, and the two across it 0.61 each on average. These counts move charge from anions to cations, so they compare only between sites with like neighbours, and to about 0.03 electron. In our tests an imbalance of under 0.2 electron followed the gradient poorly.", "Where the asymmetry is near 1, Vzz's sign and axis say little.", "The remaining notes are on the crystal's structure and ground state.", "The electrons with a U may settle in several states, and this is the lowest that a search found in this cell."]}, "run_times": {"this_property": ["r²SCAN+U single point with electric field gradients (48 atoms, 90 k-points, spin-polarised): 9.2 min on 16 vCPUs (Intel Xeon).", "r²SCAN+U single point (48 atoms, 90 k-points, spin-polarised): 9.3 min on 16 vCPUs (Intel Xeon).", "Together these used 4.9 vCPU-hours."]}}